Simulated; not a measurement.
{"formula": "WMo2Se2S4", "space_group": "P3m1", "property": "infrared spectrum", "method": {"name": "r²SCAN+rVV10, from the harmonic vibrations at Γ and the Born charges, with the response to a field in r²SCAN", "program": "dft", "known_error": "In our tests of r²SCAN on 200 measured infrared and Raman lines of 41 crystals, half of the frequencies were within 1.6% and nine in ten within 7%, soft ones worst, but no intensity was compared with a measurement."}, "notes": ["By symmetry, the optical modes are 8A1 + 8E, seen in both Raman and infrared spectra.", "Only a few kinds of bond are examined in naming a mode's motion, so it may also stretch others.", "The lines are at their harmonic, transverse frequencies. Stability away from Γ wasn't calculated. Intensities are areas, averaged over directions and for a mole of the formula as it's written. A relative one has the largest as 100. Brackets give the direction of the field that is absorbed. Only the main shares of the kinetic energy are given.", "The values leave out spin–orbit coupling.", "The remaining notes are on the crystal's structure and ground state.", "With spin–orbit coupling a gap in r²SCAN+rVV10 is usually too narrow, so it needn't be nearer the real one than the gap without."], "caution": "Some of these results are doubtful; see the notes after them.", "values": {"infrared_active_lines": 16, "strongest_line_cm-1": 377, "its_intensity_km_per_mol": 37.0, "total_intensity_km_per_mol": 112, "highest_polar_longitudinal_frequency_cm-1": 466, "lines": [{"frequency_cm-1": 4, "symmetry": "E (⊥ c)", "relative_intensity": 0, "raman_active": true, "kinetic_energy": "Mo 37%, S 24%, W 21%"}, {"frequency_cm-1": 26, "symmetry": "E (⊥ c)", "relative_intensity": 0, "raman_active": true, "kinetic_energy": "Mo 55%, S 36%"}, {"frequency_cm-1": 34, "symmetry": "A1 (∥ c)", "relative_intensity": 0, "raman_active": true, "kinetic_energy": "Mo 32%, W 26%, Se 21%"}, {"frequency_cm-1": 46, "symmetry": "A1 (∥ c)", "relative_intensity": 0, "raman_active": true, "kinetic_energy": "Mo 60%, S 39%"}, {"frequency_cm-1": 177, "symmetry": "E (⊥ c)", "relative_intensity": 0, "raman_active": true, "kinetic_energy": "Se 100%", "motion": "stretches W–Se"}, {"frequency_cm-1": 253, "symmetry": "E (⊥ c)", "relative_intensity": 82, "raman_active": true, "kinetic_energy": "Se 54%, W 46%", "motion": "stretches W–Se"}, {"frequency_cm-1": 255, "symmetry": "A1 (∥ c)", "relative_intensity": 0, "raman_active": true, "kinetic_energy": "Se 100%", "motion": "stretches W–Se"}, {"frequency_cm-1": 280, "symmetry": "E (⊥ c)", "relative_intensity": 0, "raman_active": true, "kinetic_energy": "S 100%", "motion": "stretches Mo–S"}, {"frequency_cm-1": 282, "symmetry": "E (⊥ c)", "relative_intensity": 0, "raman_active": true, "kinetic_energy": "S 100%", "motion": "stretches Mo–S"}, {"frequency_cm-1": 316, "symmetry": "A1 (∥ c)", "relative_intensity": 5, "raman_active": true, "kinetic_energy": "Se 54%, W 46%", "motion": "stretches W–Se"}, {"frequency_cm-1": 377, "symmetry": "E (⊥ c)", "relative_intensity": 84, "raman_active": true, "kinetic_energy": "S 60%, Mo 40%", "motion": "stretches Mo–S"}, {"frequency_cm-1": 377, "symmetry": "E (⊥ c)", "relative_intensity": 100, "raman_active": true, "kinetic_energy": "S 60%, Mo 40%", "motion": "stretches Mo–S"}, {"frequency_cm-1": 409, "symmetry": "A1 (∥ c)", "relative_intensity": 0, "raman_active": true, "kinetic_energy": "S 100%", "motion": "stretches Mo–S"}, {"frequency_cm-1": 412, "symmetry": "A1 (∥ c)", "relative_intensity": 0, "raman_active": true, "kinetic_energy": "S 100%", "motion": "stretches Mo–S"}, {"frequency_cm-1": 464, "symmetry": "A1 (∥ c)", "relative_intensity": 32, "raman_active": true, "kinetic_energy": "S 60%, Mo 40%", "motion": "stretches Mo–S"}, {"frequency_cm-1": 466, "symmetry": "A1 (∥ c)", "relative_intensity": 0, "raman_active": true, "kinetic_energy": "S 61%, Mo 39%", "motion": "stretches Mo–S"}]}, "structure": {"cell": {"a": 3.214, "c": 19.592}, "sites": [["W", "1a", 0, 0, 0], ["Mo", "1a", 0, 0, 0.3573], ["Mo", "1b", "1/3", "2/3", 0.6729], ["Se", "1b", "1/3", "2/3", 0.0866], ["Se", "1b", "1/3", "2/3", 0.9134], ["S", "1a", 0, 0, 0.5942], ["S", "1a", 0, 0, 0.7517], ["S", "1b", "1/3", "2/3", 0.2786], ["S", "1b", "1/3", "2/3", 0.436]], "relaxed_in": "r²SCAN+rVV10", "starting_structure": "a calculated one from the Alexandria database"}, "ground_state": {"method": "r²SCAN+rVV10", "program": "dft", "energy_above_hull_meV_per_atom": 41, "magnetic_order": "none"}, "notes_on_the_results": {"notes": ["The second strongest line, at 377 cm⁻¹, is 84% as strong as the strongest, so a small error could make them change places.", "The Born charges, as means over directions and each element's atoms, are −0.92 for W, −0.70 for Mo, 0.45 for Se and 0.36 for S. A line's dipole needn't follow from the mean Born charges, since their principal values run from −1.15 to −0.44 for W.", "The lowest vibration at Γ, at 4 cm⁻¹, is too near zero to tell whether the crystal would distort.", "In this method a strain lowers the structure's energy, so it is mechanically unstable, and these values are for it undistorted.", "The remaining notes are on the crystal's structure and ground state.", "Another structure of this formula, one from the Materials Project in space group P3m1 too but with its atoms arranged differently, lies 6 meV per atom below the crystal.", "At its size, the gap in r²SCAN+rVV10 is typically 20 to 40% too narrow, by our tests, and can be under half the real one."]}, "run_times": {"this_property": ["r²SCAN+rVV10 finite-difference Γ-point phonons with their ground state (9 atoms, 288 k-points): 57 s on 16 vCPUs (AMD EPYC).", "r²SCAN DFPT permittivity and Born charges with their ground state (9 atoms, 288 k-points, further k-points of its own for the field's response): 92 s on 16 vCPUs (Intel Xeon).", "Together these used 40 vCPU-minutes."]}}